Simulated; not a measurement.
{"step": "CHNH2* → CNH2* + H*", "face": "HfN(100)", "about": "Part of a network of reactions for the thermal atomic layer deposition of HfN on itself. The slab was cut from the crystal at rev-vdW-DF2's lattice (a = 4.529 Å), and is 6.9 Å thick, with its lowest 50% of atoms held and Hf and N outermost. In rev-vdW-DF2 it had the lowest surface energy of 6 endings with the film's own formula, of 6 low-index faces that aren't polar, each in its smallest cell. In rev-vdW-DF2's tests of this slab with Cl, CO and an adatom, a finer k-mesh than the energies' moved an energy of adsorption by up to 0.02 eV (1.1%), a wider cell (where the site was the same) by 0.01 eV (0.6%), and more held layers by 0.07 eV (3.0%), where the percentages are of those energies' mean size. Its low work function can bring the program's warning of density in the vacuum, but 7.5 Å more vacuum moved the energies of NH₃, NH₂ and Br by at most 0.001 eV (0.1% of their binding). Vibrations are taken on a rigid slab, so by the reduced mass the stretch of a bond to one of its N, other than H's, can be a quarter or more too low.", "method": "Plane-wave PAW DFT in our DFT code. rev-vdW-DF2 made the structures and vibrations, from starts that learned potentials proposed, and r²SCAN+rVV10, optB88-vdW and RPBE are single points on those structures. optB88-vdW is close kin to rev-vdW-DF2, so their agreement shows little, and RPBE has no dispersion, so it binds large fragments too weakly. A star marks what is adsorbed. Each fragment is alone in its cell on a clean face, where a film that grows is crowded and rough. Energies are electronic, with no zero-point energy unless they say so. The slab is Hf40N40, with its lowest 40 atoms held, in a cell of 1.03 nm² by 22.5 Å, with a dipole correction. Its k-mesh is 2×2 shifted for structures and 3×3 for energies, which are extrapolated from a Gaussian smearing of 0.2 eV. Each energy had a search for lower electronic states. rev-vdW-DF2's also tested for a magnet, and the other methods have spin only where it found one. Wavenumbers are with the slab held still, so by the reduced mass the stretch of a bond to one of its atoms is too low, by up to about half where that atom is much the lighter. Reactants and products are each at their lowest found, and apart, from runs that aren't among those timed here. Atoms count as bonded within 1.22 times the sum of their covalent radii plus 0.1 Å, and hollows of different stacking aren't told apart.", "search": "The learned potential PET-MAD began 18 scans and 40 guesses with the bonds half made, and refined the lowest, which it also tried at 24 other places. Another learned potential climbed from 32 copies of the lowest tops. DFT tried 2 of the lowest paths, and a lower one may exist. Moves between sites and conformers are taken to be faster than the step. One calculator jumped between all these structures, which is the likely cause of any warning on its trajectory's energy.", "known_errors": ["Against 15 barriers of small molecules on Ru, Rh, Ir and NiAl, derived from measurements (three are those of functionals that match molecular beams, one of them RPBE), the mean absolute error was 0.41 eV (46% of the mean size) in rev-vdW-DF2, 0.50 (55%) in r²SCAN+rVV10, 0.35 (39%) in optB88-vdW and 0.16 (18%) in RPBE. On average rev-vdW-DF2 put the 7 from the gas 0.56 eV (77%) too low, the 5 splittings on the surface 0.29 eV (31%) too low and the 3 recombinations 0.28 eV (22%) too high. In rev-vdW-DF2, 29 differences between them of over 0.2 eV (0.87 on average) were 58% off, and 86% had the right sign. So rev-vdW-DF2 missed our pass mark (0.2 eV and 25%, with differences under 50% off and 85% right in sign). RPBE met it. Trends between faces are barely tested. No measured case had a halogen, a precursor or a large ligand, or was on Mo or a silicide.", "A random 162 steps were searched again on PET-MAD alone, about three times as hard and from another seed. In rev-vdW-DF2 its top was over 0.1 eV lower (about 14% of a typical barrier) in 24, and that much higher in 11. Only 10 of the lower ones were converged saddles that lead to the products, and those were at most 0.5 eV lower.", "As a test of the program alone, VASP made r²SCAN+rVV10 single points on the same structures for 1099 steps of smaller fragments without spin. Its barriers differed from our DFT code's by a mean 0.004 eV (0.6% of their mean size), and by at most 0.03."], "outcome": "The top is a saddle that was converged on DFT's forces, with a negative curvature along its mode. DFT relaxations from its two sides gave the structures before and after it. Those could stop at 0.05 eV/Å, so either may be a shelf and no true minimum.", "top_above_the_reactants_eV": {"rev-vdW-DF2": 1.16, "r²SCAN+rVV10": 1.31, "optB88-vdW": 1.27, "RPBE": 1.37, "range": "0.21 eV, 16% of their mean size (0.15 eV without RPBE)"}, "reaction_energy_eV": {"rev-vdW-DF2": 0.41, "r²SCAN+rVV10": 0.35, "optB88-vdW": 0.42, "RPBE": 0.49, "range": "0.14 eV, 34% of their mean size (0.07 eV without RPBE)", "signs": "agree"}, "rates": {"about": "By transition-state theory, at kT/h over the highest in free energy of the top and the two sides, with no tunnelling, diffusion or count of equivalent paths. Where two fragments meet, a constant is per site, and is to be multiplied by both coverages. The adsorbate's atoms vibrate harmonically on a rigid slab, with imaginary modes and those under 50 cm⁻¹ raised to that, which understates the entropy of what is loosely bound.", "°C": [200, 300, 400], "forward": {"rev-vdW-DF2_zero_point_change_to_the_top_eV": -0.14, "rev-vdW-DF2_prefactor_over_the_top_at_300_°C_per_s": "4.9e+12", "log10_rate_constant_per_s": {"rev-vdW-DF2": [1.8, 3.7, 5.1], "r²SCAN+rVV10": [0.2, 2.4, 4.0], "optB88-vdW": [0.6, 2.7, 4.2], "RPBE": [-0.4, 1.9, 3.6], "range": [2.2, 1.8, 1.5], "range_without_RPBE": [1.6, 1.3, 1.1]}}, "backward": {"rev-vdW-DF2_zero_point_change_to_the_top_eV": -0.01, "rev-vdW-DF2_prefactor_over_the_top_at_300_°C_per_s": "4.6e+12", "log10_rate_constant_per_s": {"rev-vdW-DF2": [4.8, 6.2, 7.1], "r²SCAN+rVV10": [2.5, 4.3, 5.5], "optB88-vdW": [3.7, 5.2, 6.4], "RPBE": [3.4, 5.0, 6.2], "range": [2.3, 1.9, 1.6], "range_without_RPBE": [2.3, 1.9, 1.6]}}}, "in_rev-vdW-DF2": {"apart": {"CHNH2*": "C to 2 Hf; N to 1 Hf", "CNH2*": "C to 2 Hf and 1 N; N to 1 Hf", "H*": "H to 1 Hf"}, "along_the_path": {"before": {"eV_against_the_top_on_the_structures_mesh": -0.87, "parting_C1–H2_Å": 1.11, "bonded": "C to 2 Hf and 1 N; N to 1 Hf"}, "top": {"eV_against_the_top_on_the_structures_mesh": 0.0, "parting_C1–H2_Å": 1.75, "bonded": "C to 3 Hf and 1 N; H to 1 Hf; N to 1 Hf"}, "after": {"eV_against_the_top_on_the_structures_mesh": -0.46, "parting_C1–H2_Å": 3.02, "bonded": "C to 3 Hf and 1 N; H to 1 Hf; N to 1 Hf"}}, "at_the_top": {"bonds_to_the_slab_Å": {"C1–N(s)": [1.43], "C1–Hf(s)": [2.19, 2.63, 2.66], "H2–Hf(s)": [2.0], "N3–Hf(s)": [2.47]}, "own_bonds_Å": {"C1–N3": 1.45, "N3–H4": 1.02, "N3–H5": 1.04}, "bader_charge_e": -0.63, "bader_charges_e": {"C1": 0.18, "H2": -0.41, "N3": -1.08, "H4": 0.37, "H5": 0.31}, "work_function_eV": {"clean": 2.87, "with_it": 2.83}, "d_band_centre_of_the_bonded_atoms_when_clean_eV": 1.44, "largest_move_of_a_slab_atom_Å": 0.19, "wavenumbers_cm-1": "814i 202 219 408 447 523 640 682 880 1065 1156 1367 1545 3110 3402", "structure_Å": "C1 0.00 0.00 1.18; H2 -1.16 -1.12 1.88; N3 -0.09 1.15 2.05; H4 0.53 1.04 2.87; H5 -1.05 1.36 2.40; Hf(s) 0.52 2.30 -0.05; Hf(s) 1.58 -0.84 -0.09; Hf(s) -1.55 -1.81 0.04; N(s) -0.64 0.30 -0.07"}}, "run_times": ["a search for a fragment's poses with the learned potential PET-MAD (85 atoms): 112 s on 16 vCPUs (AMD EPYC).", "a search for a step's saddles with the learned potential PET-MAD (85 atoms): 564 s on 16 vCPUs (Intel Xeon).", "rev-vdW-DF2 search for a saddle and its ends in our DFT code, with the learned potential PET-MAD choosing the steps (85 atoms): 761 s on 16 vCPUs (AMD EPYC).", "rev-vdW-DF2 relaxation of a slab in our DFT code (80 atoms): 41 s on 16 vCPUs (AMD EPYC).", "rev-vdW-DF2 single point on a slab in our DFT code, with a search for lower electronic states, 3 runs (80 to 85 atoms): 29 to 1,133 s each on 16 vCPUs (AMD EPYC, Intel Xeon).", "r²SCAN+rVV10 single point on a slab in our DFT code, with a search for lower electronic states, 2 runs (80 to 85 atoms): 191 to 399 s each on 16 vCPUs (AMD EPYC, Intel Xeon).", "optB88-vdW single point on a slab in our DFT code, with a search for lower electronic states, 2 runs (80 to 85 atoms): 82 to 164 s each on 16 vCPUs (AMD EPYC, Intel Xeon).", "RPBE single point on a slab in our DFT code, with a search for lower electronic states, 2 runs (80 to 85 atoms): 51 to 54 s each on 16 vCPUs (AMD EPYC).", "searches for saddles and their ends with a learned potential, and not DFT (85 atoms): 6 s on one shared H100.", "rev-vdW-DF2 force constants of an adsorbate by finite differences in our DFT code (85 atoms): 480 s on 16 vCPUs (AMD EPYC)."]}